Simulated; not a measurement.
{"formula": "HfI4", "space_group": "C2/c", "property": "electric field gradients and quadrupole couplings", "method": {"name": "r²SCAN+rVV10", "program": "dft", "known_error": "In our tests on 74 crystals, 83 quadrupole couplings of various elements lay typically 10% from the measured ones, and within 25% four times in five, though small ones can be far off."}, "notes": ["The gradients are for atoms at rest. Vzz is the tensor's principal value of largest size. A coupling is the size of eQVzz/h, for the isotope's tabulated quadrupole moment Q (Stone, IAEA, INDC(NDS)-0833, 2021). A site's number counts its element's sites in the structure's order.", "Spin–orbit coupling is left out, which can move the gradients at and beside Hf and I. In our tests it moved some heavy elements' by next to nothing, and Bi's in Bi₂Se₃ by over half.", "The remaining notes are on the crystal's structure and ground state.", "The gap of a halide in r²SCAN+rVV10 is typically 25 to 35% too narrow, by our tests.", "With spin–orbit coupling a gap in r²SCAN+rVV10 is usually too narrow, so it needn't be nearer the real one than the gap without."], "caution": "The crystal's structure or ground state is in some doubt; see the notes after the results.", "structure": {"cell": {"a": 11.801, "b": 11.813, "c": 12.918, "beta": 116.36}, "sites": [["Hf", "8f", 0.0772, 0.1385, 0.1248], ["I", "8f", 0.0535, 0.3658, 0.115], ["I", "8f", 0.0633, 0.1161, 0.6201], ["I", "8f", 0.1742, 0.1172, 0.37], ["I", "8f", 0.1898, 0.3759, 0.8645]], "relaxed_in": "r²SCAN+rVV10", "starting_structure": "a measured one from the Crystallography Open Database"}, "values": {"sites": {"Hf": {"Vzz_1e21_V_per_m2": -6.26, "asymmetry": 0.55, "isotope": "177Hf", "quadrupole_coupling_size_MHz": 510, "highest_NQR_line_MHz": 106}, "I1": {"Vzz_1e21_V_per_m2": 18.1, "asymmetry": 0.43, "Vzz_axis": "along b (towards a neighbouring Hf)", "isotope": "127I", "quadrupole_coupling_size_MHz": 302, "highest_NQR_line_MHz": 87.4}, "I2": {"Vzz_1e21_V_per_m2": -26.5, "asymmetry": 0.41, "Vzz_axis": "along a", "isotope": "127I", "quadrupole_coupling_size_MHz": 442, "highest_NQR_line_MHz": 128}, "I3": {"Vzz_1e21_V_per_m2": -26.2, "asymmetry": 0.41, "Vzz_axis": "along b", "isotope": "127I", "quadrupole_coupling_size_MHz": 436, "highest_NQR_line_MHz": 127}, "I4": {"Vzz_1e21_V_per_m2": 18.5, "asymmetry": 0.48, "Vzz_axis": "along a (towards a neighbouring Hf)", "isotope": "127I", "quadrupole_coupling_size_MHz": 308, "highest_NQR_line_MHz": 88.7}}}, "ground_state": {"method": "r²SCAN+rVV10", "program": "dft", "energy_above_hull_meV_per_atom": 0, "magnetic_order": "none"}, "notes_on_the_results": {"notes": ["By Löwdin's projections, I2's p orbital along the axis of Vzz holds 1.85 electrons, and the two across it 1.68 each on average; I3's p orbital along the axis of Vzz holds 1.85 electrons, and the two across it 1.68 each on average; I4's p orbital along the axis of Vzz holds 1.64 electrons, and the two across it 1.79 each on average. These counts move charge from anions to cations, so they compare only between sites with like neighbours, and to about 0.03 electron. In our tests an imbalance of under 0.2 electron followed the gradient poorly.", "The remaining notes are on the crystal's structure and ground state.", "The ground state's band edges weren't searched for again with spin–orbit coupling, so its gap with that may be too wide."]}, "run_times": {"this_property": ["r²SCAN+rVV10 single point with electric field gradients (20 atoms, 75 k-points): 37 s on 16 vCPUs (AMD EPYC).", "r²SCAN+rVV10 single point (20 atoms, 75 k-points): 48 s on 16 vCPUs (AMD EPYC).", "Together these used 23 vCPU-minutes."]}}